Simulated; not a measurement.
{"formula": "MnNp3N6", "space_group": "Cmc2_1", "property": "relaxed structure and formation energy", "method": {"name": "r²SCAN", "program": "dft", "known_error": "On compounds of Pa to Cm in our tests, with or without rVV10, it missed over 50 measured formation enthalpies by 0.07 to 0.08 eV per atom and 147 volumes by 2.2% on average."}, "notes": ["The values with spin–orbit coupling rest on a further run, with no atom moved and the spins started along c. All the others leave it out. With Pa to Cm we haven't tested the coupling's effect on the formation energy against measurement, and it can differ much between functionals and between programs.", "The hull is built from a list of measured and predicted phases of these elements, in the same method. Most of those were relaxed by a learned potential and then loosely by DFT, which in a few left the potential's cell as it was.", "In our tests the cohesive energies of 22 transition metals missed by 0.4 eV per atom on average, and a compound carries its elements' errors in proportion.", "In our tests the cohesive energies of Th to Cm missed by up to 1 eV per atom.", "The states at the Fermi level are averaged over about 0.1 eV.", "A label such as Np1 counts that element's sites, in the structure's order.", "Our list of phases has no other structure of this formula, so none was compared.", "A partly filled 5f shell has several states in r²SCAN, and a calculation can end in one that is up to 0.1 eV per atom above the lowest, with another gap and another ranking of the magnetic orders. In our tests, r²SCAN's volumes for metals with moments on uranium, plutonium or americium ran from 6% too small to 15% too large.", "The moments on neptunium are the spins alone, without the orbital moment, which opposes the spin and is usually as large or larger. The real moments on neptunium, and their order, may be quite different, and in many such metals they vanish.", "Neptunium has no stable isotope, so this crystal is radioactive.", "DFT can miss strong correlation in the 5f bands of neptunium, so the real states at the Fermi level may be quite different.", "r²SCAN can give a metal moments that are too large, or that the real one lacks, and can choose the wrong order."], "values": {"formation_energy_eV_per_atom": -1.244, "energy_above_hull_meV_per_atom": 42, "cohesive_energy_eV_per_atom": 5.75, "band_gap_eV": 0.0, "states_at_fermi_level_per_eV_per_atom": 0.33, "unenhanced_sommerfeld_coefficient_mJ_per_K2_per_mol_of_atoms": 0.78, "density_g_per_cm3": 10.45, "volume_Å3_per_atom": 13.51, "magnetic_order": "ferromagnetic", "kind_of_order_is_decided_in_this_method": true, "net_moment_μB_per_formula_unit": 10.0, "formation_energy_with_spin_orbit_eV_per_atom": -1.258, "band_gap_with_spin_orbit_eV": 0.0, "states_at_fermi_level_with_spin_orbit_per_eV_per_atom": 0.38, "dimensions_of_bonding": 3, "is_polar": true, "nearest_neighbours_Å": {"Mn–N": 1.76, "Np–N": 2.21}, "neighbours": {"Np1": "7 N at 2.23 to 2.44 Å, 1 Mn at 3.21 Å and 8 Np at 3.56 to 3.73 Å", "Np2": "7 N at 2.21 to 2.75 Å, 3 Mn (1 at 3.14, 1 at 3.50 and 1 at 3.56 Å) and 6 Np at 3.53 to 3.73 Å", "Mn": "4 N (1 at 1.76, 2 at 1.78 and 1 at 1.79 Å) and 3 Np (2 at 3.14 and 1 at 3.21 Å) [MnN₄ tetrahedron, angles 97 to 120°]", "N1 and N4": "1 Mn at 1.78 to 1.79 Å and 3 Np at 2.29 to 2.44 Å", "N2": "1 Mn at 1.76 Å and 4 Np (2 at 2.51 and 2 at 2.75 Å)", "N3": "4 Np at 2.21 to 2.33 Å"}, "lowest_mixture_of_other_formulas": [{"formula": "Np16N25", "space_group": "R3", "share_of_atoms": 0.769, "formation_energy_eV_per_atom": -1.52, "structure_is_by_analogy": true}, {"formula": "MnN", "space_group": "Fm-3m", "share_of_atoms": 0.2, "formation_energy_eV_per_atom": -0.587, "structure_is_from": "the Materials Project"}, {"formula": "N2", "space_group": "Pa-3", "share_of_atoms": 0.031, "formation_energy_eV_per_atom": -0.016, "structure_is_from": "the Materials Project"}], "energy_above_that_mixture_meV_per_atom": 42}, "structure": {"cell": {"a": 8.976, "b": 11.259, "c": 5.348}, "sites": [["Np", "4a", 0, 0.1043, 0], ["Np", "8b", 0.1965, 0.3898, 0.0239], ["Mn", "4a", 0, 0.3043, 0.5734], ["N", "4a", 0, 0.2887, 0.2395], ["N", "4a", 0, 0.4459, 0.7114], ["N", "8b", 0.1578, 0.014, 0.2593], ["N", "8b", 0.1491, 0.2359, 0.7398]], "relaxed_in": "r²SCAN", "before_relaxation": {"source": "a guess, made by putting other elements into a known structure and scaling its cell", "space_group": "Cmc2_1", "cell": {"a": 9.077, "b": 11.543, "c": 5.512}, "sites": [["Np", "4a", 0, 0.1016, 0], ["Np", "8b", 0.2, 0.397, 0.0256], ["Mn", "4a", 0, 0.3045, 0.5729], ["N", "4a", 0, 0.29, 0.2339], ["N", "4a", 0, 0.4536, 0.6978], ["N", "8b", 0.1574, 0.01, 0.2669], ["N", "8b", 0.1573, 0.238, 0.7367]]}}, "notes_on_the_results": {"notes": ["DFT reaches this structure both by itself and after a learned potential has taken the relaxation's first steps. No distortion of lower symmetry was looked for, except any that an order of spins or orbitals brings, so the crystal may be unstable against one.", "Through its 7 N, Np1 shares edges with 8 Np and 1 Mn, and corners with 2 Np and 1 Mn. Through its 7 N, Np2 shares a face with 1 Np, edges with 5 Np and 1 Mn, and corners with 5 Np and 3 Mn. Through its 4 N, Mn shares edges with 3 Np, and corners with 7 Np.", "The formation energy is relative to antiferromagnetic δ-Mn (lower in r²SCAN than its usual form), α-Np and N₂ molecules."]}, "run_times": {"relaxation_and_ground_state": ["The learned potential PET-OMat, first guess at the structure, which DFT may not use (20 atoms): 13 s on 4 vCPUs (AMD EPYC).", "r²SCAN single point, 2 runs (20 atoms, spin-polarised): 5.2 min (36 k-points) and 12 min (48 k-points) on 4 vCPUs (Intel Xeon).", "r²SCAN single point, 27 runs: from 46 s (20 atoms, 192 k-points, light settings) to 24 min (40 atoms, 168 k-points, spin-polarised) on 16 vCPUs (Intel Xeon), summing to 3.9 h.", "r²SCAN relaxation, with its SCF unconverged, 5 runs (spin-polarised): from 4.2 min (40 atoms, 40 k-points) to 15 min (40 atoms, 90 k-points) on 16 vCPUs (Intel Xeon), summing to 40 min.", "r²SCAN relaxation, 3 runs (spin-polarised): from 22 min (20 atoms, 54 k-points, 7 steps) to 41 min (40 atoms, 40 k-points, 9 steps) on 16 vCPUs (Intel Xeon), summing to 96 min.", "r²SCAN relaxation, 2 runs (spin-polarised): 32 min (20 atoms, 180 k-points, 10 steps) and 1.9 h (40 atoms, 90 k-points, 11 steps) on 32 vCPUs (Intel Xeon).", "r²SCAN single point with band energies, 2 runs (20 atoms, 336 k-points, spin-polarised): 11 min (bands at 137 k-points) and 12 min (bands at 26 k-points) on 16 vCPUs (Intel Xeon).", "r²SCAN single point with density of states (20 atoms, 90 k-points, 720-point k-mesh for the density of states, spin-polarised): 4.0 min on 16 vCPUs (Intel Xeon).", "r²SCAN+SOC single point with density of states (20 atoms, 90 k-points, 720-point k-mesh for the density of states): 39 min on 16 vCPUs (Intel Xeon).", "Together these used 196 vCPU-hours."]}}